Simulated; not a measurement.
{"material": "amorphous SiO₂/largely crystalline HfO₂ with an oxide layer of 50% Mg and 50% U", "family": "dipole layers between amorphous silica and largely crystalline hafnia", "design": {"dopant": "U", "codopant": "Mg", "share": 50}, "added_cations_1e14_per_cm2": {"Mg": 3.63, "U": 3.63}, "method": "Learned potentials made this structure. NEP89 quenched the two films, and PET-MAD relaxed them, and then, with every mass set to 25 u, melted the middle of the stack at 5000 K, held it at 3200 K for 4.5 ps, cooled it to 1400 K in 9 ps and then to 100 K, and relaxed it. r²SCAN at 500 eV (PAW, Γ point, dipole correction) then relaxed it for up to 12 steps, towards 0.12 eV/Å. Atoms tagged 0 stayed where the potentials put them, and those tagged 2 moved as one body. The undoped stacks' and crystalline oxides' values were calculated beforehand in the DFT code, with the same PAW files. A threshold shift is the vacuum step of a blank, which is the same stack with a layer of HfO₂, less this stack's.", "check_against_measurements": "This method missed its check: for six elements, differences between mean shifts were 0.32 V off, where 0.25 was allowed and predicting no change gives 0.44. That supports a large change's direction, and not its size. The other quantities are unchecked. No measured shift was compared for U.", "limits": "There is no silicon channel, gate metal or fixed charge, and the layer was put at the interface by hand. The potentials have no explicit long-range electrostatics. PET-MAD's energies favour large dipoles more than r²SCAN's do, so it probably exaggerates differences between layers. The slab's free faces can set its gap. The melt's height is fixed by an assumed volume for each oxide, which the added thickness mostly repeats.", "note": "This is one small glass. Its step scatters from glass to glass by 0.6 to 1.2 V, depending on the layer, so only the mean of many is a prediction. A state's shares are as the DFT code divides it among the atoms, and another division would give other shares.", "zero_of_the_shifts": "The blank only adds HfO₂ to HfO₂, which should shift nothing, yet its vacuum step lies 0.26 ± 0.05 V from that of the stack with no layer, for an unknown cause. So the zero of these shifts is unsure by about that much, and those from the blank were mostly more negative than the measured ones.", "threshold_shift_of_all_cells_V": {"mean": -0.366, "standard_error": 0.068, "cells": 126, "mean_from_the_stack_with_no_layer": -0.092}, "r2SCAN": {"vacuum_step_hafnia_less_silica_eV": -1.746, "slab_gap_eV": 1.046, "highest_filled_state_shares": {"Si": 0.04, "O": 0.92, "Hf": 0.0, "U": 0.02, "Mg": 0.01}, "lowest_empty_state_shares": {"Si": 0.0, "O": 0.1, "Hf": 0.0, "U": 0.89, "Mg": 0.0}, "threshold_shift_V": 0.342, "largest_force_left_eV_per_angstrom": 0.105, "dopants": {"Mg": {"effective_coordination_number": 4.38, "oxygen_bond_angstrom": 2.016, "share_of_its_oxygens_on_Si": 0.24, "share_of_its_oxygens_on_Hf": 0.71}, "U": {"effective_coordination_number": 4.61, "oxygen_bond_angstrom": 2.019, "share_of_its_oxygens_on_Si": 0.48, "share_of_its_oxygens_on_Hf": 0.33}}, "Si_O_Si_bridges": 40, "oxygens_on_one_Si": 16, "O_O_bonds": 0}, "structure_from_the_learned_potentials": {"cell_angstrom": [10.5, 10.5, 29.0], "elements": "Si O Si O O Si Si O Si O O O O Si O Si O O O O Si O Si O O Si Si Si O O O O Si O O Si O O O Si O O O Si O Si O O O O O O O Si Si O O O O O O O Si Si Si O Si O O Si O O O Hf O O O Hf Hf O Hf O O O O O O O O O O Hf O O O Hf O O O Hf O O O O O Hf O O O Hf O Hf O Hf Hf O Hf O O O O O Hf Hf O Hf Hf O O O Hf O Hf Hf O O Hf O O O Hf O Hf Hf U O O Mg Mg O O Mg O O U O U O Mg O O O U O O O O O", "tags": "000011000110111111111010000111101010110101001101010011001110000000001100122111212212122122211111112122112221221221221211122211112212211221222111111111111111111111111111", "positions_angstrom": [[4.75, 7.036, 8.53], [2.42, 5.132, 5.784], [0.911, 1.338, 6.049], [9.968, 1.146, 5.28], [5.669, 2.788, 15.068], [7.417, 5.71, 9.256], [4.015, 5.354, 6.162], [6.361, 6.863, 8.74], [9.177, 10.267, 5.713], [10.174, 8.409, 9.464], [0.978, 9.993, 17.838], [8.077, 5.046, 7.883], [3.065, 4.672, 10.18], [4.493, 0.316, 10.959], [6.709, 4.417, 9.898], [9.826, 9.591, 10.527], [5.255, 3.272, 11.607], [4.867, 8.294, 15.855], [4.649, 0.556, 9.343], [2.191, 8.601, 9.44], [1.68, 4.65, 9.342], [4.184, 5.686, 7.771], [3.159, 8.149, 10.658], [8.884, 2.545, 7.995], [4.571, 6.675, 5.374], [6.017, 2.934, 6.137], [1.333, 4.062, 6.378], [8.477, 3.26, 13.098], [2.493, 7.418, 11.953], [8.366, 2.025, 14.178], [4.147, 9.255, 11.165], [9.097, 10.41, 7.353], [0.764, 3.479, 11.954], [2.568, 8.235, 5.393], [3.09, 1.078, 11.304], [8.727, 3.839, 7.022], [0.464, 9.668, 11.69], [6.821, 1.728, 9.712], [7.56, 3.459, 5.932], [8.651, 7.373, 11.741], [10.188, 4.301, 6.384], [7.824, 2.768, 11.727], [1.618, 2.688, 5.543], [0.97, 7.788, 8.746], [1.139, 6.179, 9.012], [5.238, 9.577, 16.714], [4.386, 8.223, 7.47], [3.424, 2.101, 13.667], [6.209, 0.022, 7.389], [9.689, 0.54, 9.752], [0.701, 8.116, 7.211], [10.209, 9.089, 5.193], [0.659, 3.819, 10.352], [2.412, 1.153, 12.761], [6.171, 10.5, 5.759], [0.667, 1.459, 7.649], [8.338, 6.376, 10.449], [7.806, 7.117, 13.091], [4.088, 7.034, 9.967], [5.818, 1.536, 5.298], [7.659, 10.104, 5.183], [1.819, 3.884, 7.899], [4.148, 8.184, 5.847], [5.887, 1.155, 8.499], [1.2, 8.951, 5.907], [4.926, 4.071, 5.744], [9.696, 1.158, 8.239], [5.078, 9.391, 5.258], [9.926, 3.876, 12.753], [6.603, 3.021, 10.697], [1.77, 10.483, 5.919], [5.759, 2.565, 7.708], [4.083, 7.818, 19.826], [4.239, 2.491, 23.393], [0.239, 9.495, 21.804], [6.653, 7.797, 20.133], [1.033, 1.961, 12.459], [5.294, 2.481, 19.607], [6.905, 7.741, 22.29], [6.345, 9.352, 17.993], [4.242, 5.99, 23.392], [3.096, 0.742, 23.814], [1.481, 2.554, 18.217], [5.538, 7.74, 23.762], [8.943, 6.259, 18.831], [0.241, 5.993, 21.804], [5.489, 9.494, 21.806], [2.256, 10.205, 13.499], [0.286, 4.241, 23.759], [8.015, 2.491, 22.001], [8.017, 5.992, 21.999], [3.602, 2.727, 15.62], [6.14, 6.115, 15.35], [4.045, 0.867, 19.7], [6.655, 4.189, 20.152], [5.082, 6.134, 19.63], [10.467, 9.066, 14.759], [9.484, 0.925, 19.691], [8.345, 4.242, 23.812], [7.677, 7.714, 18.269], [5.486, 2.493, 21.806], [3.097, 7.742, 23.814], [1.497, 0.693, 20.155], [3.93, 5.911, 17.679], [0.236, 2.49, 21.801], [9.491, 2.49, 23.389], [3.095, 4.242, 23.817], [9.026, 9.163, 18.611], [5.537, 4.24, 23.762], [9.494, 9.491, 23.392], [6.505, 5.992, 18.158], [9.49, 5.99, 23.389], [0.289, 0.743, 23.761], [4.029, 6.475, 15.717], [1.654, 4.242, 22.288], [2.767, 9.492, 22.002], [0.225, 5.904, 19.632], [5.49, 5.991, 21.805], [6.544, 0.671, 20.161], [1.127, 5.646, 17.904], [9.491, 3.948, 19.457], [8.348, 0.744, 23.817], [4.241, 9.492, 23.391], [6.904, 0.742, 22.291], [2.484, 4.272, 16.142], [0.184, 9.648, 19.651], [5.075, 9.543, 19.724], [0.94, 7.755, 20.078], [2.764, 2.492, 22.003], [2.768, 5.991, 22.002], [0.23, 2.431, 19.759], [5.537, 0.743, 23.763], [1.654, 0.741, 22.287], [2.568, 0.774, 18.054], [2.002, 4.388, 12.551], [8.016, 9.492, 22.008], [1.656, 7.742, 22.288], [9.856, 5.877, 15.019], [8.347, 7.739, 23.816], [0.288, 7.743, 23.76], [6.903, 4.242, 22.288], [4.08, 5.07, 14.18], [7.815, 4.419, 18.5], [2.695, 4.295, 18.272], [7.977, 6.095, 14.989], [10.214, 7.215, 12.326], [4.011, 9.833, 17.759], [7.886, 0.474, 18.736], [5.355, 2.072, 13.139], [8.592, 0.771, 16.784], [5.644, 0.644, 11.984], [9.774, 9.51, 16.588], [7.602, 4.421, 13.773], [6.861, 2.427, 18.192], [3.855, 5.085, 12.115], [4.106, 2.693, 17.728], [7.294, 2.029, 15.992], [5.886, 0.342, 15.95], [1.079, 5.682, 15.913], [5.374, 6.017, 12.021], [2.642, 1.151, 16.124], [1.485, 4.304, 20.16], [1.085, 8.448, 13.335], [8.309, 7.82, 16.365], [8.081, 4.02, 16.522], [8.504, 8.94, 11.237], [4.141, 4.286, 19.767], [2.208, 7.07, 15.013]]}, "structure_after_r2SCAN": {"cell_angstrom": [10.5, 10.5, 29.0], "elements": "Si O Si O O Si Si O Si O O O O Si O Si O O O O Si O Si O O Si Si Si O O O O Si O O Si O O O Si O O O Si O Si O O O O O O O Si Si O O O O O O O Si Si Si O Si O O Si O O O Hf O O O Hf Hf O Hf O O O O O O O O O O Hf O O O Hf O O O Hf O O O O O Hf O O O Hf O Hf O Hf Hf O Hf O O O O O Hf Hf O Hf Hf O O O Hf O Hf Hf O O Hf O O O Hf O Hf Hf U O O Mg Mg O O Mg O O U O U O Mg O O O U O O O O O", "tags": "000011000110111111111010000111101010110101001101010011001110000000001100122111212212122122211111112122112221221221221211122211112212211221222111111111111111111111111111", "positions_angstrom": [[4.75, 7.036, 8.53], [2.42, 5.132, 5.784], [0.911, 1.338, 6.049], [9.968, 1.146, 5.28], [5.389, 3.141, 14.896], [7.38, 5.688, 9.221], [4.015, 5.354, 6.162], [6.361, 6.863, 8.74], [9.177, 10.267, 5.713], [10.163, 8.414, 9.445], [0.411, 10.288, 17.536], [8.077, 5.046, 7.883], [3.002, 4.593, 10.159], [4.434, 0.311, 10.919], [6.575, 4.446, 9.835], [9.729, 9.616, 10.437], [5.196, 3.316, 11.593], [4.491, 8.576, 15.641], [4.627, 0.562, 9.315], [2.182, 8.617, 9.433], [1.615, 4.648, 9.316], [4.184, 5.686, 7.771], [3.141, 8.149, 10.648], [8.884, 2.545, 7.995], [4.571, 6.675, 5.374], [6.017, 2.934, 6.137], [1.333, 4.062, 6.378], [8.328, 3.45, 13.011], [2.412, 7.458, 11.933], [8.089, 2.238, 14.106], [4.153, 9.24, 11.14], [9.097, 10.41, 7.353], [0.615, 3.567, 11.895], [2.568, 8.235, 5.393], [2.998, 1.036, 11.225], [8.727, 3.839, 7.022], [0.327, 9.744, 11.641], [6.793, 1.735, 9.721], [7.56, 3.459, 5.932], [8.514, 7.452, 11.61], [10.188, 4.301, 6.384], [7.822, 2.903, 11.608], [1.618, 2.688, 5.543], [0.97, 7.788, 8.746], [1.141, 6.191, 9.013], [4.751, 9.945, 16.414], [4.386, 8.223, 7.47], [3.252, 2.246, 13.5], [6.209, 0.022, 7.389], [9.647, 0.582, 9.745], [0.701, 8.116, 7.211], [10.209, 9.089, 5.193], [0.514, 3.898, 10.296], [2.272, 1.229, 12.646], [6.171, 10.5, 5.759], [0.667, 1.459, 7.649], [8.297, 6.352, 10.409], [7.56, 7.314, 12.9], [4.057, 7.004, 9.971], [5.818, 1.536, 5.298], [7.659, 10.104, 5.183], [1.819, 3.884, 7.899], [4.148, 8.184, 5.847], [5.887, 1.155, 8.499], [1.2, 8.951, 5.907], [4.926, 4.071, 5.744], [9.696, 1.158, 8.239], [5.078, 9.391, 5.258], [9.833, 3.971, 12.782], [6.53, 3.057, 10.653], [1.77, 10.483, 5.919], [5.759, 2.565, 7.708], [3.486, 8.179, 19.494], [3.585, 2.848, 23.11], [-0.415, 9.851, 21.522], [6.035, 8.15, 19.835], [0.902, 2.027, 12.302], [4.699, 2.829, 19.319], [6.251, 8.098, 22.007], [5.816, 9.763, 17.728], [3.588, 6.346, 23.109], [2.442, 1.098, 23.532], [0.936, 2.878, 17.964], [4.884, 8.096, 23.48], [8.357, 6.614, 18.561], [-0.413, 6.35, 21.522], [4.836, 9.85, 21.524], [2.102, 10.306, 13.434], [-0.368, 4.597, 23.477], [7.361, 2.848, 21.718], [7.364, 6.348, 21.717], [3.195, 3.152, 15.384], [5.761, 6.389, 15.085], [3.434, 1.222, 19.359], [6.045, 4.536, 19.867], [4.491, 6.488, 19.357], [10.193, 9.187, 14.578], [8.904, 1.268, 19.398], [7.692, 4.598, 23.53], [7.085, 8.062, 17.986], [4.833, 2.849, 21.523], [2.444, 8.099, 23.531], [0.897, 1.037, 19.876], [3.4, 6.223, 17.438], [-0.418, 2.847, 21.519], [8.837, 2.847, 23.106], [2.441, 4.598, 23.534], [8.452, 9.459, 18.4], [4.883, 4.597, 23.479], [8.84, 9.847, 23.11], [5.927, 6.341, 17.87], [8.836, 6.347, 23.107], [-0.365, 1.099, 23.479], [3.713, 6.727, 15.542], [1.0, 4.598, 22.006], [2.114, 9.849, 21.72], [-0.36, 6.254, 19.364], [4.836, 6.347, 21.522], [5.923, 1.029, 19.882], [0.602, 6.018, 17.67], [8.922, 4.308, 19.206], [7.694, 1.1, 23.534], [3.587, 9.848, 23.108], [6.25, 1.098, 22.008], [1.907, 4.535, 15.938], [-0.382, 9.988, 19.379], [4.464, 9.905, 19.43], [0.36, 8.104, 19.818], [2.111, 2.849, 21.721], [2.114, 6.347, 21.72], [-0.355, 2.767, 19.485], [4.884, 1.1, 23.481], [1.0, 1.097, 22.005], [1.969, 1.088, 17.692], [1.828, 4.496, 12.479], [7.362, 9.848, 21.726], [1.002, 8.098, 22.006], [9.485, 6.201, 14.815], [7.693, 8.095, 23.533], [-0.366, 8.099, 23.478], [6.25, 4.598, 22.006], [3.724, 5.112, 14.203], [7.254, 4.798, 18.28], [2.108, 4.609, 18.039], [7.612, 6.364, 14.784], [10.05, 7.322, 12.243], [3.471, 10.204, 17.388], [7.303, 0.735, 18.52], [5.17, 2.063, 13.102], [8.098, 1.028, 16.591], [5.566, 0.674, 11.951], [9.277, 9.736, 16.302], [7.43, 4.652, 13.571], [6.352, 2.754, 17.922], [3.724, 5.098, 12.051], [3.643, 3.111, 17.441], [6.902, 2.357, 15.835], [5.372, 0.699, 15.609], [0.663, 5.998, 15.708], [5.208, 6.063, 12.166], [2.093, 1.619, 15.826], [0.884, 4.647, 19.886], [0.922, 8.557, 13.242], [7.817, 8.157, 16.105], [7.656, 4.37, 16.331], [8.364, 8.996, 11.058], [3.541, 4.63, 19.526], [1.893, 7.304, 14.834]]}, "run_times": ["melt and quench of 2 cells with the learned potential PET-MAD, 64 runs (168 atoms): 2,465 to 4,937 s each on 4 vCPUs (AMD EPYC, Intel Xeon).", "r²SCAN relaxation, 128 runs (168 atoms): 427 to 2,432 s each on 16 vCPUs (AMD EPYC, Intel Xeon).", "HSE06 single point, 4 runs (168 atoms): 837 to 1,033 s each on 16 vCPUs (AMD EPYC)."]}